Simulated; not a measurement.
{"formula": "C6H6MnN4S2", "space_group": "P2_1/c", "property": "magnetocrystalline anisotropy and orbital moments", "method": {"name": "r²SCAN with spin–orbit coupling, in the projected form, by second variation, without the spins' canting", "program": "dft", "known_error": "On insulators with first-row d³ or high-spin d⁵ ions in our tests, it missed the measured anisotropy by up to 0.35 meV per magnetic atom. On eight of those in the DFT code, second variation missed by up to 0.13 meV, which was half of that crystal's measured value, and gave the wrong sign for one with a tiny anisotropy. r²SCAN has no unique form for spins that can tilt. On 60 random magnets with small cells, in the DFT code but with older PAW data and coarser k-meshes, the spin–orbit part in its multicollinear form, which we trust less, differed from the projected form's by a median of 21%, and had the other sign for 6."}, "notes": ["The anisotropy is for 0 K, and includes the dipolar energy.", "The remaining notes are on the crystal's structure and ground state.", "Without a U, the gap in r²SCAN+rVV10 of a compound with moments on an open d shell can be several times too narrow.", "r²SCAN+rVV10 can choose the wrong magnetic order, or give one to a crystal that really has none."], "caution": "Some of these results are doubtful; see the notes after them.", "structure": {"cell": {"a": 8.885, "b": 8.873, "c": 13.722, "beta": 113.6}, "sites": [["Mn", "4e", 0.0146, 0.0496, 0.3884], ["C", "4e", 0.1383, 0.7203, 0.3463], ["C", "4e", 0.1416, 0.6068, 0.609], ["C", "4e", 0.2069, 0.0424, 0.1117], ["C", "4e", 0.3069, 0.0928, 0.6041], ["C", "4e", 0.3512, 0.2952, 0.8887], ["C", "4e", 0.4828, 0.7461, 0.5849], ["N", "4e", 0.0908, 0.727, 0.6056], ["N", "4e", 0.1072, 0.6577, 0.8657], ["N", "4e", 0.167, 0.0543, 0.5638], ["N", "4e", 0.2168, 0.1678, 0.3652], ["H", "4e", 0.1311, 0.1248, 0.1304], ["H", "4e", 0.2082, 0.0693, 0.0343], ["H", "4e", 0.332, 0.0472, 0.1727], ["H", "4e", 0.3968, 0.6694, 0.0358], ["H", "4e", 0.4615, 0.6405, 0.5403], ["H", "4e", 0.4649, 0.729, 0.6584], ["S", "4e", 0.1795, 0.5498, 0.3211], ["S", "4e", 0.4944, 0.1465, 0.6519]], "relaxed_in": "r²SCAN+rVV10", "starting_structure": "a measured one from the Crystallography Open Database"}, "values": {"anisotropy_constant_MJ_per_m3": 0.0018, "anisotropy_energy_meV_per_magnetic_atom": 0.0028, "easy_axis": "b", "hard_axis": "[0.39 0 1]", "direction_is_clear_of_the_known_error": false}, "ground_state": {"method": "r²SCAN+rVV10", "program": "dft", "energy_above_hull_meV_per_atom": 245, "magnetic_order": "antiferromagnetic"}, "notes_on_the_results": {"notes": ["In the calculated order, spins are opposed in all of the Mn–Mn pairs at 3.30 Å. The real crystal's pattern can be another.", "Spin–orbit coupling is added to the collinear state by second variation. In r²SCAN the spin moments within atomic spheres are Mn ±4.07 μB. Without spin–orbit coupling, and on a rough k-mesh, the gap is about 2.9 eV.", "The easiest direction comes out as b. Spins along [1 0 0.11] cost 0.0028 meV per magnetic atom more, and along [0.39 0 1], the hardest, 0.0876. The barrier between the first two is K = 0.0018 MJ/m³. K is less than semilocal functionals usually miss by in an insulator, so which direction is easier isn't settled.", "In meV per magnetic atom, the energy along [1 0 0.11] less that along b is made of +0.0061 from spin–orbit coupling in second variation and −0.0033 from the dipolar fields between the atoms (without a sample's shape). Half the change in each element's spin–orbit energy is Mn +0.0098, C −0.0016, N +0.0018, H +0.0000, S −0.0035. That splits what two elements cause together equally between them, and would add up to the first part if second order were exact.", "Orbital moments projected on orthogonalised (Löwdin) atomic orbitals are all under 0.002 μB.", "The dipolar part is summed over the spin density of the run without spin–orbit coupling. It leaves out each atom's field on itself, taking an atom to be all the points that lie nearest to it. With touching spheres as the atoms, it would be −0.0068 meV per magnetic atom, in place of −0.0033.", "In its projected form, r²SCAN sees the spin density only along the direction that is being tested, so a tilt of the spins away from that direction has no exchange field. Symmetry lets the spins cant when they lie along some of these directions. The projected form leaves out the energy of that canting, which can exceed the whole anisotropy, and reverse its sign. Second variation in the multicollinear form, which includes canting but can also give an ion a false anisotropy, above all one of spin ½, would make the whole energy along [1 0 0.11] less that along b +0.0210 meV per magnetic atom, in place of +0.0028.", "The finest k-mesh has 96 points, with a smearing of 0.05 eV. The directions are compared by their free energies at that smearing. The PAW data and the cutoff, of 561 eV, are the defaults of the DFT code.", "The remaining notes are on the crystal's structure and ground state.", "Its volume ends 5% smaller than in the measured structure from which it began. The calculation leaves out thermal and zero-point expansion."]}, "run_times": {"this_property": ["r²SCAN single point (76 atoms, 12 k-points, spin-polarised): 21 s on 16 vCPUs (Intel Xeon).", "NumPy and SciPy, dipolar sum over the spin density: 47 s on 16 vCPUs (Intel Xeon).", "r²SCAN single point with force-theorem magnetic anisotropy, continued from the converged state, 3 runs (76 atoms, 12 k-points, spin-polarised): from 60 s to 4.6 min (96-point k-mesh for the non-self-consistent bands) on 16 vCPUs (Intel Xeon), summing to 8.5 min.", "Together these used 2.6 vCPU-hours."]}}